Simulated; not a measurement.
{"subject": "a clean grain boundary", "material": "Rh (fcc)", "boundary": "Σ5 (110)/(7-10)[001] asymmetric tilt boundary", "method": "Plane-wave PAW DFT in our DFT code, at 0 K, without vibrations or spin–orbit coupling. The cell is a periodic bicrystal of 105 atoms, with two equivalent boundaries about 14 Å apart. r²SCAN relaxed its atoms (to 0.01 eV/Å, from a shaken start in place of the program's test for saddles) and its third vector, with the other two held at r²SCAN's bulk lattice. The boundary's energy is the bicrystal's excess over the perfect crystal, on the same k-points in the plane. The work of separation is the energy to part one boundary into two faces in the same repeat, so it has no plastic work and no larger reconstruction. The faces are as the cut leaves them, and may keep part of the boundary. r²SCAN relaxed the faces on a coarser mesh, and their energy is on the bicrystal's. The values in PBEsol and RPBE are single points on r²SCAN's structures, scaled evenly to each method's own bulk volume. The bicrystal's mesh has 72 k-points, a Gaussian smearing of 0.15 eV is extrapolated to none, and the smooth cutoff's middle is 450 eV in r²SCAN, 450 eV in PBEsol and 450 eV in RPBE. The search for lower electronic states was on for these energies.", "search": "Potentials only proposed the structures. 4,501 trials, many with annealing, varied the grains' slide and the boundary's number of atoms, in repeats of up to 2 coincidence cells. Most ran on the learned potential NEP89, and the learned potential PET-MAD ranked the best. The first two searches, which were independent, ended on the same energy. r²SCAN relaxed 7 candidates, and this is the lowest that ended soundly, or the simplest within 0.003 J/m² plus 0.7% of it. The cut is the weakest that the potential found among 73 flat and wavy ones, with the two weakest compared in r²SCAN.", "lab_check": "This sort missed its lab check, of clean boundaries in metals. The median of three of our higher-energy boundaries stood for a polycrystal. The energies were measured hot, and ours are at 0 K. Works of separation are unchecked.", "our_tests": "These are of samples from all our crystals. Of 62 boundaries searched again, about three times as long and from other seeds, 4 fell by 3 to 5% in energy and no other by over 1%. In 30, grains 1.7 times as thick changed the energy by 1.3% on average (at most 6.5%), and the excess volume by 0.03 Å (10% of its mean). Relaxing 13 again, with no symmetry and the program's own tolerances and test for saddles, left 12 within 0.5%, while one grain of the other transformed. On six, VASP's r²SCAN was within 3% of our DFT code's in the work of separation, and in the energy within 4%, or 0.003 J/m² for a twin of 0.02.", "geometry": {"disorientation_deg": 36.9, "lower_grain's_directions": {"x": "[001]", "y": "[1-10]"}, "r²SCAN_lattice_constants_A": [3.801, 3.801, 3.801], "in_series": ["the misorientation of the (310) twin, on other planes through [001], at 26.6° (the plane's inclination to (310))"]}, "boundary_energy_J_m2": {"r²SCAN": 1.605, "PBEsol": 1.781, "RPBE": 1.444}, "work_of_separation_J_m2": {"r²SCAN": 3.96, "PBEsol": 4.26, "RPBE": 3.09}, "agreement": "The methods agree on the sign of the boundary's energy, and span 21% of r²SCAN's value. The methods agree on the sign of the work of separation, and span 30% of r²SCAN's value.", "r²SCAN_form": {"about": "A bond joins atoms within 3.24 Å. An atom is disturbed if its nearest shells, of twelve or more atoms, lie, as a root mean square, over a tenth of the shortest bond from their places in either grain. A hole's radius is the distance from its middle to the nearest nucleus. Counts are for one boundary.", "excess_volume_A3_per_A2": 0.37, "repeat_in_coincidence_cells": 1, "repeat's_area_A2": 51.1, "the_boundary's_plane_is": "no mirror or glide plane", "disturbed_atoms_per_nm2": 35.2, "net_bonds_missing_per_nm2": 25.5, "bonds_cut_in_separation_per_nm2": 49.0, "shortest_distances_A": {"bicrystal": {"Rh–Rh": 2.4}, "bulk": {"Rh–Rh": 2.69}}, "roomiest_hole's_radius_A": {"bicrystal": 2.19, "bulk": 1.9}}, "r²SCAN_sites": {"about": "The 12 most disturbed of the boundary's unlike sites, and then the bulk's.", "columns": ["element", "height_over_the_boundary_A", "in_each_repeat", "bonds", "shortest_bond_A", "mean_bond_A", "voronoi_volume_A3", "bader_charge_e"], "rows": [["Rh", -1.33, 1, 11, 2.55, 2.72, 14.7, -0.05], ["Rh", 1.0, 1, 10, 2.43, 2.69, 14.7, -0.05], ["Rh", -0.19, 1, 10, 2.4, 2.63, 13.6, -0.02], ["Rh", 0.04, 1, 12, 2.62, 2.8, 15.8, -0.02], ["Rh", -1.53, 1, 10, 2.4, 2.61, 13.6, -0.02], ["Rh", 0.23, 1, 10, 2.65, 2.79, 17.0, 0.03], ["Rh", 1.4, 1, 11, 2.6, 2.74, 15.4, -0.03], ["Rh", 0.58, 1, 10, 2.4, 2.64, 14.4, 0.0], ["Rh", 0.6, 1, 10, 2.68, 2.71, 16.0, 0.02], ["Rh", 1.88, 1, 10, 2.4, 2.64, 14.3, 0.01], ["Rh", -1.37, 1, 10, 2.43, 2.65, 14.6, 0.0], ["Rh", -1.28, 1, 11, 2.57, 2.72, 15.3, 0.01], ["Rh", "bulk", null, 12, 2.69, 2.69, 13.7, 0.0]]}, "r²SCAN_other_forms": [{"repeat_in_coincidence_cells": 2, "boundary_energy_J_m2": 1.615, "excess_volume_A3_per_A2": 0.34}, {"repeat_in_coincidence_cells": 1, "boundary_energy_J_m2": 1.659, "excess_volume_A3_per_A2": 0.33}], "r²SCAN_structure": {"about": "The relaxed bicrystal, in Cartesian Å. One boundary lies at z = 14.48, and the other at about -2.", "cell": [[3.801, 0.0, 0.0], [0.0, 13.437, 0.0], [-1.9, -3.512, 28.966]], "atoms": ["Rh 1.90 2.69 1.00", "Rh 1.90 5.37 1.02", "Rh 1.90 0.04 1.04", "Rh 1.90 10.75 1.08", "Rh 1.90 8.07 1.09", "Rh 0.00 1.35 2.38", "Rh 0.00 6.70 2.38", "Rh 0.00 4.02 2.39", "Rh 0.00 9.40 2.40", "Rh 0.00 12.11 2.45", "Rh 1.90 5.37 3.72", "Rh 1.90 2.69 3.73", "Rh 1.90 0.00 3.75", "Rh 1.90 10.74 3.76", "Rh 1.90 8.05 3.76", "Rh 0.00 1.35 5.06", "Rh 0.00 9.40 5.08", "Rh 0.00 6.72 5.08", "Rh 0.00 4.03 5.08", "Rh 0.00 12.09 5.11", "Rh 1.90 5.38 6.41", "Rh 1.90 2.69 6.41", "Rh 1.90 0.00 6.43", "Rh 1.90 10.74 6.44", "Rh 1.90 8.06 6.44", "Rh 0.00 1.34 7.74", "Rh 0.00 9.40 7.77", "Rh 0.00 6.72 7.77", "Rh 0.00 4.03 7.78", "Rh 0.00 12.09 7.79", "Rh 1.90 5.38 9.09", "Rh 1.90 2.69 9.09", "Rh 1.90 0.00 9.10", "Rh 1.90 10.75 9.12", "Rh 1.90 8.06 9.13", "Rh 0.00 1.33 10.40", "Rh 0.00 4.03 10.45", "Rh 0.00 9.42 10.46", "Rh 0.00 6.73 10.47", "Rh 0.00 12.09 10.48", "Rh 1.90 5.37 11.76", "Rh 1.90 2.69 11.77", "Rh 1.90 -0.04 11.81", "Rh 1.90 8.07 11.83", "Rh 1.90 10.75 11.85", "Rh 0.00 1.43 12.95", "Rh 0.00 9.38 13.11", "Rh 0.00 -1.41 13.15", "Rh 0.00 6.76 13.18", "Rh 0.00 3.99 13.20", "Rh 1.90 5.49 14.29", "Rh 1.90 2.40 14.52", "Rh 1.90 8.11 14.71", "Rh 0.00 0.28 15.06", "Rh 1.90 -1.60 15.09", "Rh 0.00 9.92 15.49", "Rh 0.00 6.30 15.88", "Rh 1.90 4.27 16.36", "Rh 0.00 2.47 16.47", "Rh 1.90 0.54 16.78", "Rh 0.00 -1.39 17.03", "Rh 1.90 10.18 17.24", "Rh 0.00 8.32 17.52", "Rh 1.90 6.48 17.76", "Rh 0.00 4.57 18.12", "Rh 1.90 2.64 18.41", "Rh 0.00 0.79 18.63", "Rh 1.90 -1.10 18.91", "Rh 0.00 10.46 19.15", "Rh 1.90 8.59 19.39", "Rh 0.00 6.71 19.70", "Rh 1.90 4.84 19.94", "Rh 0.00 2.94 20.26", "Rh 1.90 1.05 20.56", "Rh 0.00 -0.81 20.77", "Rh 1.90 10.74 21.05", "Rh 0.00 8.87 21.26", "Rh 1.90 6.99 21.56", "Rh 0.00 5.09 21.88", "Rh 1.90 3.22 22.12", "Rh 0.00 1.33 22.43", "Rh 1.90 -0.53 22.66", "Rh 0.00 -2.42 22.91", "Rh 1.90 9.13 23.19", "Rh 0.00 7.28 23.41", "Rh 1.90 5.36 23.70", "Rh 0.00 3.44 24.05", "Rh 1.90 1.61 24.29", "Rh 0.00 -0.26 24.58", "Rh 1.90 -2.12 24.79", "Rh 0.00 9.38 25.04", "Rh 1.90 7.46 25.35", "Rh 0.00 5.66 25.45", "Rh 1.90 3.63 25.93", "Rh 1.90 0.00 26.33", "Rh 0.00 -1.91 26.73", "Rh 1.90 9.65 26.76", "Rh 0.00 1.81 27.11", "Rh 0.00 7.53 27.30", "Rh 0.00 4.43 27.52", "Rh 1.90 5.93 28.62", "Rh 1.90 3.17 28.64", "Rh 1.90 -2.10 28.66", "Rh 1.90 0.55 28.71", "Rh 1.90 8.49 28.87"]}, "notes_on_the_results": {"doubts": ["In r²SCAN the cleaved cell is spin-polarised."]}, "run_times": ["search for the boundary's low forms, on the learned potential NEP89 (in LAMMPS) and the learned potential PET-MAD, 4 runs: 1,066 to 1,359 s each on 16 vCPUs (AMD EPYC).", "r²SCAN relaxation of the bulk, in our DFT code (1 atoms): 15 s on 16 vCPUs (AMD EPYC).", "r²SCAN relaxation of one form of the boundary, with single points of it and of the perfect crystal, in our DFT code, 4 runs (192 to 200 atoms): 593 to 751 s each on 32 vCPUs (AMD EPYC).", "r²SCAN relaxation of one form of the boundary, with single points of it and of the perfect crystal, in our DFT code, 3 runs (98 to 105 atoms): 414 to 808 s each on 16 vCPUs (AMD EPYC).", "r²SCAN single points of the bicrystal and the perfect crystal, in our DFT code, 3 runs (103 to 198 atoms): 3,258 to 4,454 s each on 32 vCPUs (AMD EPYC, Intel Xeon).", "search for the weakest cut, on the learned potential PET-MAD (105 atoms): 181 s on 16 vCPUs (AMD EPYC).", "r²SCAN relaxation and single point of the cleaved cell, in our DFT code, 2 runs (105 atoms): 5,024 to 7,068 s each on 32 vCPUs (AMD EPYC).", "PBEsol relaxation of the bulk, in our DFT code (1 atoms): 12 s on 16 vCPUs (AMD EPYC).", "PBEsol single points of the bicrystal and the perfect crystal, in our DFT code, in which at least one calculation stopped for want of memory: 617 s on 16 vCPUs (AMD EPYC).", "PBEsol single points of the bicrystal and the perfect crystal, in our DFT code (105 atoms): 1,952 s on 32 vCPUs (AMD EPYC).", "PBEsol single point of the cleaved cell, in our DFT code (105 atoms): 490 s on 32 vCPUs (AMD EPYC).", "RPBE relaxation of the bulk, in our DFT code (1 atoms): 13 s on 16 vCPUs (AMD EPYC).", "RPBE single points of the bicrystal and the perfect crystal, in our DFT code, in which at least one calculation stopped for want of memory: 822 s on 16 vCPUs (AMD EPYC).", "RPBE single points of the bicrystal and the perfect crystal, in our DFT code (105 atoms): 3,755 s on 32 vCPUs (Intel Xeon).", "RPBE single point of the cleaved cell, in our DFT code (105 atoms): 680 s on 32 vCPUs (Intel Xeon).", "r²SCAN single points of the bicrystal and the perfect crystal, in our DFT code, in which at least one calculation stopped for want of memory: 2,006 s on 32 vCPUs (AMD EPYC)."]}